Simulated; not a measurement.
{"formula": "Sr7GeN6", "space_group": "Pbcn", "property": "point defect", "of": {"defect": "N vacancy", "site": ["N", "8d", 0.0448, 0.4043, 0.3559]}, "method": {"name": "HSE06 supercell at one k-point, with the atoms held where r²SCAN left them after a search in PBEsol, and corrected for its size", "program": "VASP 6.6.1, with our DFT code for the band gap and the permittivities, and pydefect 0.10.1 for the correction", "known_error": "Seven anion vacancies' levels were 0.5 eV from measured ones on average."}, "notes": ["A shallow level's depth isn't the hybrid's own, since the model takes its mass and permittivity from the study in r²SCAN.", "The remaining notes are on the crystal's structure and ground state.", "The gap in r²SCAN is typically 20 to 30% too narrow, by our tests."], "caution": "Some of these results are doubtful; see the notes after them.", "values": {"host_band_gap_eV": 2.15, "stable_charges": [3, 2, 1, 0], "further_charges_may_be_stable": true, "transition_levels": [{"charges": "+3/+2", "above_valence_band_eV": 0.5, "below_conduction_band_eV": 1.65}, {"charges": "+2/+1", "above_valence_band_eV": 0.82, "below_conduction_band_eV": 1.34}, {"charges": "+1/0", "above_valence_band_eV": 2.14, "below_conduction_band_eV": 0.01, "kind": "shallow donor"}]}, "structure": {"cell": {"a": 11.555, "b": 6.565, "c": 13.832}, "sites": [["Sr", "4c", 0, 0.0624, 0.25], ["Sr", "8d", 0.0383, 0.2367, 0.5211], ["Sr", "8d", 0.205, 0.3914, 0.1228], ["Sr", "8d", 0.2253, 0.3555, 0.8741], ["Ge", "4c", 0, 0.5725, 0.25], ["N", "8d", 0.0448, 0.4043, 0.3559], ["N", "8d", 0.1264, 0.2572, 0.7091], ["N", "8d", 0.1661, 0.0945, 0.9975]], "relaxed_in": "r²SCAN", "starting_structure": "a measured one from the Crystallography Open Database"}, "ground_state": {"method": "r²SCAN", "program": "our DFT code", "energy_above_hull_meV_per_atom": 0, "magnetic_order": "none"}, "notes_on_the_results": {"notes": ["Charges from +3 to +1 were calculated, in a supercell of 112 atoms whose images lie 13.1 Å apart. There, at one mean-value k-point, away from Γ, VASP relaxed seven defect structures with PBEsol, and then, with r²SCAN, the best at each charge that the defect held. A relaxation stops, often at its first step in the second functional, once it is predicted to gain under 4 meV more in the first or 8 meV in the second, and that gain is counted. One that runs out of steps may have up to 50 meV left. The size correction (after Kumagai and Oba) uses a static permittivity of 17 to 20 by axis. Of three sites it is on the one that is lowest at a charge of +3, by 0.07 and 0.27 eV in PBEsol. Its other charges were started only there, and on another site its levels may differ.", "VASP then ran HSE06 on three of the defect's structures and on the perfect cell, with the atoms held. Those are the states that were stable in r²SCAN or might become so, and the hybrid hasn't tested any other charge. The valence-band top is the perfect cell's highest level, moved by r²SCAN's step from its k-point to the true top, and the gap of 2.2 eV is HSE06's by our DFT code.", "As the Fermi level rises through the gap, the defect's charge goes from +3 to +2, then +1, then 0. (+3/+2) lies 0.50 eV above the valence-band top and 1.65 eV below the conduction-band bottom. (+2/+1) lies 0.82 eV above the valence-band top and 1.34 eV below the conduction-band bottom. (+1/0) is shallow: no supercell had that charge, and a hydrogen-like model with a calculated band mass of 0.31 free-electron masses binds it by roughly 0.012 eV. No negative state was found to be stable in the gap.", "Counting from the valence-band top, the study from r²SCAN's energies, in the same gap, has (+3/+2) at 0.53 eV; (+2/+1) at 0.89 eV; (+1/0) shallow, about 0.012 eV from the conduction-band bottom by a hydrogen-like model.", "At a charge of +3, its nearest Ge (at first 1.91 Å away) moves about 0.25 Å outwards. At a charge of +2, with one unpaired electron and 66% of the atoms' spin on three N and one Ge, its nearest Ge (at first 1.91 Å away) moves about 0.1 Å outwards. At a charge of +1, its nearest Ge (at first 1.91 Å away) moves about 0.1 Å inwards.", "No run was made at a charge of 0, so a deeper state there isn't ruled out. No run was made at a negative charge, since the search stops where PBEsol shows no level of the defect's own for more electrons, so such a state isn't ruled out. No search was made for a distortion that traps its electron on the host's atoms, and one so light is taken to stay free."]}, "run_times": {"this_property": ["Our DFT code, r²SCAN single point (56 atoms, 8 k-points): 30 s on 4 vCPUs (AMD EPYC).", "Our DFT code, HSE06 single point with band energies (56 atoms, 6 k-points, bands at 1 k-point): 3.9 min on 32 vCPUs (AMD EPYC).", "Our DFT code, r²SCAN single point with band energies (56 atoms, 45 k-points, bands at 4 k-points): 21 s on 16 vCPUs (AMD EPYC).", "Our DFT code, r²SCAN DFPT Γ-point phonons, permittivity and Born charges with their ground state (56 atoms, 16 k-points, further k-points of its own for the field's response): 6.5 min on 16 vCPUs (AMD EPYC).", "pydefect, finite-size charge corrections, 13 runs: 2 to 4 s each on 4 vCPUs, summing to 33 s.", "Its runs, timed or not, include those on the perfect crystal, and the semilocal search for the defect's structures."]}}